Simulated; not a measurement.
{"material": "amorphous SiO₂/largely crystalline HfO₂ with an oxide layer of 50% Ge and 50% Sr", "family": "dipole layers between amorphous silica and largely crystalline hafnia", "design": {"dopant": "Ge", "codopant": "Sr", "share": 50}, "added_cations_1e14_per_cm2": {"Ge": 3.63, "Sr": 3.63}, "method": "Learned potentials made this structure. NEP89 quenched the two films, and PET-MAD relaxed them, and then, with every mass set to 25 u, melted the middle of the stack at 5000 K, held it at 3200 K for 4.5 ps, cooled it to 1400 K in 9 ps and then to 100 K, and relaxed it. r²SCAN at 500 eV (PAW, Γ point, dipole correction) then relaxed it for up to 12 steps, towards 0.12 eV/Å. Atoms tagged 0 stayed where the potentials put them, and those tagged 2 moved as one body. The undoped stacks' and crystalline oxides' values were calculated beforehand in the DFT code, with the same PAW files. A threshold shift is the vacuum step of a blank, which is the same stack with a layer of HfO₂, less this stack's.", "check_against_measurements": "This method missed its check: for six elements, differences between mean shifts were 0.32 V off, where 0.25 was allowed and predicting no change gives 0.44. That supports a large change's direction, and not its size. The other quantities are unchecked. No measured shift was compared for Ge. Measured with Sr alone, in other stacks: the most negative of five caps of unknown dose (Kirsch et al., Applied Physics Letters, 2008), whose shifts were 0.25 to 0.6 V in size (Sivasubramani et al., VLSI Symposium 2007).", "limits": "There is no silicon channel, gate metal or fixed charge, and the layer was put at the interface by hand. The potentials have no explicit long-range electrostatics. PET-MAD's energies favour large dipoles more than r²SCAN's do, so it probably exaggerates differences between layers. The slab's free faces can set its gap. The melt's height is fixed by an assumed volume for each oxide, which the added thickness mostly repeats.", "note": "This is one small glass. Its step scatters from glass to glass by 0.6 to 1.2 V, depending on the layer, so only the mean of many is a prediction. A state's shares are as the DFT code divides it among the atoms, and another division would give other shares.", "zero_of_the_shifts": "The blank only adds HfO₂ to HfO₂, which should shift nothing, yet its vacuum step lies 0.26 ± 0.05 V from that of the stack with no layer, for an unknown cause. So the zero of these shifts is unsure by about that much, and those from the blank were mostly more negative than the measured ones.", "threshold_shift_of_all_cells_V": {"mean": -0.64, "standard_error": 0.074, "cells": 128, "mean_from_the_stack_with_no_layer": -0.375}, "r2SCAN": {"vacuum_step_hafnia_less_silica_eV": -0.68, "slab_gap_eV": 2.078, "highest_filled_state_shares": {"O": 0.96, "Si": 0.0, "Hf": 0.04, "Sr": 0.0, "Ge": 0.0}, "lowest_empty_state_shares": {"O": 0.53, "Si": 0.02, "Hf": 0.01, "Sr": 0.02, "Ge": 0.42}, "threshold_shift_V": -1.016, "largest_force_left_eV_per_angstrom": 0.475, "dopants": {"Ge": {"effective_coordination_number": 4.14, "oxygen_bond_angstrom": 1.77, "share_of_its_oxygens_on_Si": 0.47, "share_of_its_oxygens_on_Hf": 0.33}, "Sr": {"effective_coordination_number": 4.62, "oxygen_bond_angstrom": 2.513, "share_of_its_oxygens_on_Si": 0.53, "share_of_its_oxygens_on_Hf": 0.33}}, "Si_O_Si_bridges": 43, "oxygens_on_one_Si": 11, "O_O_bonds": 0}, "structure_from_the_learned_potentials": {"cell_angstrom": [10.5, 10.5, 29.0], "elements": "O O O O O Si Si O O O O O O O Si O O Si O O O Si Si Si Si O O Si O O O Si O Si O O O O O O O Si O O O Si O Si O O Si Si O O Si O Si O O Si Si O O O Si O Si O O Si O Si O O O O Hf Hf O Hf Hf O O O O O O O O Hf O O Hf Hf O Hf O Hf Hf O O O Hf O Hf Hf O Hf O Hf O O O O Hf O Hf Hf O Hf O Hf O Hf O O O O O O O O O O O O O O O Hf Hf Hf O O Sr Sr Ge Ge Ge O O Sr O O O O O O O Sr Ge O O O", "tags": "00010000110000011110000101110100111110010010011010111110110100111001111021121221221111122221212221111121122211212212122211121112221211222121211211111111111111111111", "positions_angstrom": [[8.595, 2.858, 5.19], [7.49, 2.323, 7.501], [4.572, 2.184, 7.785], [4.701, 4.892, 12.269], [8.938, 7.068, 8.442], [7.246, 3.088, 6.092], [4.482, 1.883, 6.196], [7.182, 4.684, 6.374], [7.467, 5.451, 16.73], [3.825, 8.546, 12.77], [0.291, 10.341, 7.855], [3.583, 8.041, 5.739], [9.866, 8.601, 6.149], [5.073, 6.066, 6.303], [10.054, 2.414, 5.793], [10.209, 4.566, 11.481], [2.208, 6.871, 11.417], [4.09, 1.797, 9.269], [2.578, 1.143, 9.2], [5.875, 2.416, 5.512], [7.478, 7.368, 6.34], [3.532, 6.531, 6.343], [8.811, 2.454, 8.423], [4.898, 5.222, 13.861], [6.568, 6.095, 6.877], [8.774, 3.718, 9.362], [2.67, 9.23, 10.508], [3.464, 2.483, 14.094], [2.935, 6.519, 7.863], [3.662, 5.033, 9.693], [10.207, 0.818, 5.455], [3.209, 9.513, 6.326], [2.253, 4.239, 11.683], [9.95, 6.95, 13.527], [9.214, 7.651, 12.253], [4.282, 2.014, 12.869], [8.968, 1.143, 9.337], [2.65, 5.409, 5.529], [6.499, 6.269, 8.498], [4.992, 9.211, 15.126], [4.184, 0.282, 5.951], [2.167, 3.931, 6.07], [1.073, 5.552, 9.721], [8.343, 9.506, 7.968], [10.048, 2.59, 7.403], [7.701, 6.752, 9.51], [7.9, 9.983, 12.269], [9.527, 10.202, 8.865], [7.93, 5.643, 10.649], [0.786, 3.398, 5.367], [3.763, 4.245, 11.096], [2.45, 8.384, 11.876], [9.704, 9.393, 10.261], [2.662, 9.628, 19.96], [1.172, 5.507, 11.444], [2.064, 4.099, 7.704], [3.226, 10.113, 9.338], [2.842, 3.804, 17.845], [1.741, 9.798, 5.731], [8.726, 4.248, 10.896], [8.673, 8.107, 7.173], [3.147, 9.31, 7.929], [0.701, 6.033, 13.061], [4.289, 6.63, 14.45], [8.556, 8.844, 11.343], [3.262, 2.797, 5.665], [2.335, 5.307, 8.775], [7.438, 8.11, 10.368], [4.448, 2.845, 10.447], [3.9, 8.236, 14.367], [8.093, 3.191, 11.917], [0.245, 10.005, 6.265], [4.012, 2.661, 23.743], [5.114, 2.53, 20.109], [5.156, 6.152, 20.154], [1.57, 2.66, 23.803], [8.839, 0.983, 19.551], [2.719, 4.409, 23.378], [9.219, 7.909, 21.789], [1.175, 9.65, 18.462], [0.131, 6.159, 22.279], [9.26, 9.664, 23.739], [5.116, 7.859, 18.18], [2.682, 5.98, 19.539], [2.626, 2.655, 20.055], [4.888, 0.3, 17.639], [4.122, 4.018, 14.76], [9.259, 2.664, 23.742], [6.818, 2.661, 23.796], [2.718, 0.909, 23.377], [6.499, 0.912, 21.978], [7.912, 6.014, 19.646], [7.965, 4.411, 23.37], [4.024, 4.265, 19.584], [1.57, 9.658, 23.802], [0.133, 2.661, 22.273], [9.222, 0.918, 21.785], [1.214, 2.615, 18.618], [3.775, 0.906, 19.658], [7.596, 0.583, 17.978], [0.939, 2.641, 16.462], [10.372, 2.609, 20.205], [2.718, 7.908, 23.379], [6.452, 5.134, 14.222], [1.106, 6.329, 18.27], [5.381, 6.162, 22.269], [6.495, 4.412, 21.979], [7.966, 7.91, 23.371], [10.336, 7.917, 18.159], [2.283, 4.093, 15.979], [3.971, 0.912, 21.791], [10.151, 8.174, 14.62], [6.819, 6.162, 23.794], [4.012, 9.664, 23.748], [9.002, 7.926, 19.648], [3.97, 7.915, 21.792], [3.706, 7.828, 19.625], [7.968, 0.912, 23.368], [1.247, 0.91, 21.987], [0.134, 9.659, 22.272], [10.414, 6.267, 20.16], [9.175, 4.41, 19.732], [1.444, 5.754, 16.346], [5.381, 2.661, 22.27], [5.389, 4.516, 18.13], [0.111, 4.436, 18.345], [8.031, 2.877, 19.241], [1.245, 4.412, 21.992], [1.572, 6.159, 23.81], [4.014, 6.162, 23.746], [0.657, 9.966, 16.402], [6.82, 9.662, 23.797], [2.334, 8.01, 18.097], [2.294, 0.897, 18.242], [9.216, 4.417, 21.786], [3.968, 4.415, 21.789], [9.26, 6.16, 23.75], [6.296, 1.073, 15.221], [1.247, 7.906, 21.99], [6.441, 9.577, 18.566], [5.38, 9.662, 22.273], [6.39, 6.238, 18.337], [10.273, 1.055, 18.098], [6.497, 7.912, 21.98], [9.962, 3.369, 13.668], [6.356, 1.432, 11.896], [4.852, 0.373, 15.85], [1.0, 9.372, 14.512], [7.48, 6.328, 15.165], [9.022, 5.826, 14.303], [0.373, 0.546, 14.297], [8.099, 9.996, 14.73], [2.5, 8.61, 15.083], [1.26, 9.053, 12.73], [8.98, 1.769, 15.573], [1.956, 3.08, 14.156], [7.622, 8.015, 18.094], [3.518, 1.457, 15.4], [10.376, 9.691, 20.064], [7.01, 2.791, 16.947], [0.031, 1.134, 16.069], [7.853, 9.663, 20.056], [5.153, 9.742, 20.131], [4.736, 0.307, 9.68]]}, "structure_after_r2SCAN": {"cell_angstrom": [10.5, 10.5, 29.0], "elements": "O O O O O Si Si O O O O O O O Si O O Si O O O Si Si Si Si O O Si O O O Si O Si O O O O O O O Si O O O Si O Si O O Si Si O O Si O Si O O Si Si O O O Si O Si O O Si O Si O O O O Hf Hf O Hf Hf O O O O O O O O Hf O O Hf Hf O Hf O Hf Hf O O O Hf O Hf Hf O Hf O Hf O O O O Hf O Hf Hf O Hf O Hf O Hf O O O O O O O O O O O O O O O Hf Hf Hf O O Sr Sr Ge Ge Ge O O Sr O O O O O O O Sr Ge O O O", "tags": "00010000110000011110000101110100111110010010011010111110110100111001111021121221221111122221212221111121122211212212122211121112221211222121211211111111111111111111", "positions_angstrom": [[8.595, 2.858, 5.19], [7.49, 2.323, 7.501], [4.572, 2.184, 7.785], [4.689, 4.667, 12.218], [8.938, 7.068, 8.442], [7.246, 3.088, 6.092], [4.482, 1.883, 6.196], [7.182, 4.684, 6.374], [7.759, 4.844, 16.61], [4.045, 8.178, 12.76], [0.291, 10.341, 7.855], [3.583, 8.041, 5.739], [9.866, 8.601, 6.149], [5.073, 6.066, 6.303], [10.054, 2.414, 5.793], [10.263, 4.38, 11.442], [2.418, 6.618, 11.38], [4.119, 1.704, 9.24], [2.629, 1.017, 9.312], [5.875, 2.416, 5.512], [7.478, 7.368, 6.34], [3.532, 6.531, 6.343], [8.811, 2.454, 8.423], [4.901, 4.834, 13.804], [6.568, 6.095, 6.877], [8.766, 3.737, 9.327], [2.935, 9.041, 10.533], [3.635, 1.99, 13.971], [2.935, 6.519, 7.863], [3.674, 4.953, 9.644], [10.207, 0.818, 5.455], [3.209, 9.513, 6.326], [2.24, 4.025, 11.572], [10.044, 6.845, 13.366], [9.288, 7.572, 12.146], [4.464, 1.537, 12.752], [8.964, 1.142, 9.361], [2.65, 5.409, 5.529], [6.499, 6.269, 8.498], [5.171, 8.761, 15.116], [4.184, 0.282, 5.951], [2.167, 3.931, 6.07], [1.056, 5.531, 9.707], [8.343, 9.506, 7.968], [10.048, 2.59, 7.403], [7.719, 6.707, 9.508], [8.037, 9.93, 12.236], [9.527, 10.202, 8.865], [7.969, 5.607, 10.671], [0.786, 3.398, 5.367], [3.755, 4.115, 11.007], [2.675, 8.12, 11.848], [9.764, 9.376, 10.235], [2.828, 9.107, 19.816], [1.215, 5.359, 11.388], [2.064, 4.099, 7.704], [3.338, 10.005, 9.365], [3.013, 3.36, 17.671], [1.741, 9.798, 5.731], [8.748, 4.185, 10.888], [8.673, 8.107, 7.173], [3.147, 9.31, 7.929], [0.774, 5.945, 12.926], [4.431, 6.233, 14.473], [8.626, 8.786, 11.284], [3.262, 2.797, 5.665], [2.335, 5.307, 8.775], [7.462, 8.077, 10.365], [4.476, 2.746, 10.414], [4.046, 7.842, 14.347], [8.135, 3.032, 11.82], [0.245, 10.005, 6.265], [4.232, 2.119, 23.591], [5.325, 2.005, 19.893], [5.375, 5.626, 19.997], [1.79, 2.118, 23.652], [9.06, 0.416, 19.451], [2.94, 3.868, 23.226], [9.44, 7.368, 21.637], [1.38, 9.133, 18.308], [0.351, 5.617, 22.127], [9.481, 9.123, 23.588], [5.284, 7.348, 18.038], [2.892, 5.472, 19.411], [2.839, 2.168, 19.895], [5.093, -0.141, 17.548], [4.253, 3.569, 14.655], [9.48, 2.122, 23.59], [7.039, 2.12, 23.645], [2.939, 0.368, 23.225], [6.72, 0.37, 21.826], [8.127, 5.45, 19.472], [8.186, 3.869, 23.219], [4.201, 3.739, 19.432], [1.79, 9.116, 23.65], [0.353, 2.12, 22.121], [9.442, 0.376, 21.634], [1.425, 2.108, 18.479], [3.976, 0.389, 19.533], [7.847, -0.02, 17.806], [1.116, 2.172, 16.321], [10.597, 2.065, 20.051], [2.939, 7.366, 23.227], [6.517, 4.708, 13.986], [1.304, 5.808, 18.149], [5.601, 5.62, 22.117], [6.716, 3.87, 21.828], [8.187, 7.369, 23.219], [10.529, 7.4, 17.996], [2.366, 3.627, 15.836], [4.192, 0.37, 21.64], [10.228, 7.943, 14.535], [7.04, 5.62, 23.643], [4.233, 9.122, 23.597], [9.208, 7.372, 19.496], [4.191, 7.374, 21.64], [3.878, 7.339, 19.5], [8.189, 0.37, 23.217], [1.468, 0.369, 21.836], [0.355, 9.117, 22.121], [10.617, 5.737, 19.988], [9.392, 3.848, 19.604], [1.582, 5.304, 16.181], [5.602, 2.12, 22.118], [5.566, 4.042, 17.928], [0.307, 3.909, 18.196], [8.233, 2.302, 19.174], [1.466, 3.87, 21.84], [1.792, 5.617, 23.658], [4.235, 5.62, 23.594], [0.854, 9.587, 16.249], [7.04, 9.12, 23.645], [2.526, 7.496, 17.95], [2.494, 0.386, 18.105], [9.437, 3.876, 21.635], [4.188, 3.874, 21.637], [9.481, 5.619, 23.599], [6.368, 0.723, 15.156], [1.468, 7.364, 21.838], [6.646, 9.029, 18.433], [5.601, 9.121, 22.122], [6.518, 5.738, 18.302], [10.444, 0.604, 17.946], [6.717, 7.371, 21.828], [10.416, 2.232, 12.931], [6.468, 1.226, 11.606], [4.977, -0.06, 15.777], [1.155, 9.068, 14.468], [7.767, 5.21, 14.994], [9.038, 5.696, 14.028], [0.432, 0.203, 14.174], [8.205, 9.791, 14.684], [2.631, 8.209, 15.003], [1.478, 8.803, 12.689], [9.079, 1.413, 15.491], [2.138, 2.599, 13.944], [7.795, 7.442, 17.924], [3.61, 0.943, 15.255], [10.559, 9.19, 19.882], [7.054, 2.157, 17.065], [0.114, 0.751, 16.005], [8.035, 9.093, 19.91], [5.336, 9.201, 19.972], [4.847, 0.238, 9.589]]}, "run_times": ["melt and quench of 2 cells with the learned potential PET-MAD, 64 runs (164 atoms): 3,518 to 6,139 s each on 4 vCPUs (AMD EPYC).", "r²SCAN relaxation, 128 runs (164 atoms): 112 to 991 s each on 16 vCPUs (AMD EPYC, Intel Xeon).", "HSE06 single point, 4 runs (164 atoms): 433 to 729 s each on 16 vCPUs (AMD EPYC, Intel Xeon)."]}